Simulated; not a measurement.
{"formula": "Ti2CrIr2PdAl2", "space_group": "P-4m2", "property": "magnetic ground state among collinear orders", "method": {"name": "r²SCAN", "program": "dft", "known_error": "On metals of V to Ni other than oxides and halides in our tests, it told rightly whether a magnet has a net moment or is an antiferromagnet in 82 of 96, made strong magnets' net moments 14% too large on average, and gave moments to 13 of 22 that have no magnetic order. Its competing phases and elements may have used any of our builds. Put on one zero, their energies agreed within 0.13 meV per atom in nine of ten, but about one magnetic run in fifty ended in another state."}, "notes": ["The moments are spins alone, and a site's is that within a sphere whose radius is about 0.4 of its atom's shortest bond.", "A label such as Ir1 counts that element's sites, in the structure's order.", "The values with spin–orbit coupling rest on a further run, with no atom moved and the spins started along c. All the others leave it out.", "Moments that are too large can reverse the polarisation's sign, as they do in iron.", "r²SCAN puts the magnetic metals Cr, Fe and Co too low in energy beside many of their compounds, so one that has been made can seem unstable, most of all where that element is among its competing phases.", "In our tests r²SCAN made most magnetic metals' net moments too large, a few by over half. A weak moment can be several times too large, and even a large one may not be real."], "caution": "Some of these results are doubtful; see the notes after them.", "structure": {"cell": {"a": 4.302, "c": 6.131}, "sites": [["Ti", "2g", 0, 0.5, 0.2419], ["Cr", "1a", 0, 0, 0], ["Ir", "1b", 0.5, 0.5, 0], ["Ir", "1d", 0, 0, 0.5], ["Pd", "1c", 0.5, 0.5, 0.5], ["Al", "2g", 0, 0.5, 0.7496]], "relaxed_in": "r²SCAN", "starting_structure": "a calculated one from the Open Quantum Materials Database"}, "values": {"magnetic_order": "ferromagnetic", "kind_of_order_is_decided_in_this_method": true, "net_moment_μB_per_formula_unit": 1.27, "magnetisation_T": 0.13, "site_moments_μB": {"Ti": -0.28, "Cr": 1.89, "Ir1": 0.05, "Ir2": 0.04, "Pd": -0.1}, "spin_polarisation_at_fermi_level_percent": -43, "with_spin_orbit": {"sizes_of_spin_moments_μB": {"Ti": 0.3, "Cr": 1.85}, "net_spin_moment_μB_per_formula_unit": 1.09}, "without_it_on_the_same_k_points": {"sizes_of_spin_moments_μB": {"Ti": 0.3, "Cr": 1.86}, "net_spin_moment_μB_per_formula_unit": 1.07}, "list_of_orders": [{"order": "parallel spins", "energy_meV_per_magnetic_atom": 0}, {"order": "spins opposed in none of the Cr–Cr pairs at 4.30 Å and half at 6.13 Å", "energy_meV_per_magnetic_atom": 15.2}, {"order": "spins opposed in none of the Cr–Cr pairs at 4.30 Å and all at 6.13 Å", "energy_meV_per_magnetic_atom": 25}, {"order": "spins opposed in all of the Cr–Cr pairs at 4.30 Å and all at 6.13 Å", "energy_meV_per_magnetic_atom": 81}]}, "ground_state": {"method": "r²SCAN", "program": "dft", "energy_above_hull_meV_per_atom": 8}, "notes_on_the_results": {"notes": ["By their coarse meshes of k-points, the list's energies can be several meV off.", "The polarisation is averaged over about 0.1 eV, and is negative since it favours the minority spin.", "The opposed moments on Ti are too small to count in the order's name, and over 0.5 μB they would make it ferrimagnetic.", "This is the lowest state found from 12 collinear starts. The list's distances and energies, per Cr, are from rougher runs with fewer k-points, on the structure relaxed from parallel spins. With the two compared states relaxed and with the full k-points, the best other state of short period (spins opposed in none of the pairs at 4.30 Å and all at 6.13 Å) lies 23 meV per Cr higher. An order that turns over less often, as with two layers up and two down, or unevenly, as with one spin in four, lies closer to parallel spins, at +15.2 meV per Cr with the full k-points, but isn't counted as the best other state. The list leaves out further states, from +92 up."]}}